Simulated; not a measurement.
{"formula": "Al2Te4O11", "space_group": "P2_1/c", "property": "Bader charges", "method": {"name": "r²SCAN, with Bader's analysis of the density", "program": "our DFT code", "known_error": "In our tests on over 100 crystals, our DFT code's and VASP's mean charges of an element differed by 0.01 e in the median, and by about 0.3 e at most, in perchlorates, where our DFT code's match a calculation with all the electrons."}, "notes": ["Sites are numbered by element in the order of the structure's list, and are given only where an element's atoms differ by 0.05 e or more.", "A Bader charge is not an oxidation state: in a salt it's usually smaller, and in an alloy it also counts how the atoms share the space.", "Our own script averages the atoms' charges, and gives any maximum of the density on a bond between two like atoms of a non-metal or metalloid to those atoms.", "The values leave out spin–orbit coupling.", "The remaining notes are on the crystal's structure and ground state.", "The gap in r²SCAN is typically 20 to 30% too narrow, by our tests."], "caution": "The crystal's structure or ground state is in some doubt; see the notes after the results.", "values": {"mean_charges_e": {"Al": 2.6, "Te": 2.43, "O": -1.36}, "charges_of_unlike_sites_e": {"Te1": 2.47, "Te2": 2.39, "O1": -1.27, "O2": -1.31, "O3": -1.43, "O4": -1.36, "O5": -1.36, "O6": -1.37}, "mean_basin_volumes_Å3": {"Al": 3.2, "Te": 19.5, "O": 14.5}}, "structure": {"cell": {"a": 6.89, "b": 7.521, "c": 9.578, "beta": 100.2}, "sites": [["Al", "4e", 0.182, 0.0026, 0.6136], ["Te", "4e", 0.176, 0.6436, 0.4143], ["Te", "4e", 0.3525, 0.1386, 0.3212], ["O", "2a", 0, 0, 0], ["O", "4e", 0.0347, 0.6298, 0.2309], ["O", "4e", 0.0585, 0.6353, 0.9508], ["O", "4e", 0.2894, 0.1222, 0.7816], ["O", "4e", 0.3302, 0.1462, 0.5126], ["O", "4e", 0.3724, 0.6799, 0.1499]], "relaxed_in": "r²SCAN", "starting_structure": "a calculated one from the Materials Project"}, "ground_state": {"method": "r²SCAN", "program": "our DFT code", "energy_above_hull_meV_per_atom": 0, "magnetic_order": "none"}, "notes_on_the_results": {"notes": ["The remaining notes are on the crystal's structure and ground state.", "Learned potentials relaxed some other structures of this formula and put them higher, and DFT didn't calculate them, so one may still be lower."]}, "run_times": {"this_property": ["Our DFT code, r²SCAN single point with Bader charges (34 atoms, 90 k-points): 21 s on 16 vCPUs (AMD EPYC)."]}}